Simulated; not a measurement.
{"formula": "GeSe", "space_group": "Pnma", "property": "an insulator's onset of absorption, refractive index and limiting solar efficiency", "method": {"name": "an absorption spectrum, starting from the crystal as relaxed in r²SCAN+rVV10", "program": "dft", "settings": {"gap": "G0W0", "wavelength": 589, "thickness": 500}, "run_in": "r²SCAN+rVV10", "by_quantity": ["optical gap: r²SCAN+rVV10 with independent particles and G₀W₀'s gap, where absorption reaches 1 per μm", "band gap: G₀W₀ from r²SCAN", "birefringence: r²SCAN+rVV10 with independent particles and G₀W₀'s gap, at long wavelengths; in size", "electronic permittivity: r²SCAN+rVV10 with independent particles and G₀W₀'s gap; a mean over directions", "refractive index: r²SCAN+rVV10 with independent particles and G₀W₀'s gap, at long wavelengths; a mean over directions"], "in_general": "Direct transitions are summed as independent particles, usually on r²SCAN's bands, and all are moved by one shift, to the chosen method's least direct gap. Excitons, local fields, phonons and spin–orbit coupling are left out. Abbe numbers are typically a quarter too high, and absorption near the edge is often only half the measured. The DFT code gives the shifted dielectric function and the gap's transitions, from few k-points, since it interpolates by k·p theory. Our own scripts work out the absorption, indices, Kane energy and a film's limiting efficiency under NREL's ASTM G173 spectrum.", "caveats": ["A shift to G₀W₀'s gap, with no excitons to draw the absorption back down, tends to make the index and its dispersion too low, most where the gap is wide."]}, "notes": ["Local fields would lower the index and the absorption most for light polarised perpendicular to its layers.", "A shift to G₀W₀'s gap, with no excitons to draw the absorption back down, tends to make the index and its dispersion too low, most where the gap is wide. Our tests of the index and the Abbe number were with HSE06's gap."], "values": {"photon_energy_at_which_absorption_reaches_1_per_μm_in_eV": "2.03 (0.50 eV above the gap)", "height_of_the_onset_of_absorption_above_the_band_gap_in_eV": 0.5, "Kane_energy_of_the_transition_across_the_least_direct_gap_in_eV": 0.09, "spread_of_the_onset_of_absorption_between_polarisations_in_eV": 0.33, "absorption_coefficient_at_589_nm_in_per_μm": 3.2, "limiting_solar_efficiency_of_a_film_500_nm_thick_in_%": 19.0, "refractive_index_at_589_nm": 4.36, "refractive_index_at_589_nm_if_that_lies_below_the_direct_gap": null, "long-wave_refractive_index_by_independent_particles": 3.45, "electronic_permittivity_by_independent_particles": 11.93, "birefringence_at_589_nm": 0.233, "birefringence_at_589_nm_if_that_lies_below_the_direct_gap": null, "long-wave_birefringence_by_independent_particles": 0.092, "Abbe_number": null, "band_gap_by_G₀W₀_to_which_the_spectrum_is_moved_in_eV": 1.53}, "structure": {"cell": {"a": 10.957, "b": 3.798, "c": 4.547}, "sites": [["Ge", "4c", 0.1242, 0.25, 0.1164], ["Se", "4c", 0.3518, 0.25, 0.9896]], "relaxed_in": "r²SCAN+rVV10", "starting_structure": "a measured one from the Crystallography Open Database"}, "notes_on_the_results": {"notes": ["Optical spectrum by independent particles, in the DFT code with r²SCAN+rVV10, without excitons, local fields, phonons or spin–orbit coupling. Every transition is moved up by 0.50 eV, which makes the least direct gap the same as in G₀W₀ from r²SCAN, 1.53 eV. That is also its band gap.", "The transition across r²SCAN+rVV10's least direct gap, at Γ, is weak: its Kane energy 2|p|²/m is 0.09 eV, as a mean over polarisations (0.00 along a, 0.00 along b and 0.26 along c). The first one at that point whose mean Kane energy is 1 eV or more lies 0.97 eV higher.", "Averaged over polarisations, absorption reaches 1 per μm (10⁴ cm⁻¹) at 2.03 eV, which is 0.50 eV above the band gap of 1.53 eV, and 10 per μm at 2.32 eV. At 589 nm (2.10 eV) it is 3.2 per μm. Direct absorption that is under 1 per μm, but can still matter in a thick piece, begins at the least direct gap of 1.53 eV.", "Some polarisation reaches 1 per μm at 1.97 eV, and at 2.30 eV all of them do, a spread of 0.33 eV. By axis, it is first reached at 2.09 eV along a, 2.30 eV along b and 1.97 eV along c.", "Up to 9 eV, the mean ε₂ has a peak of 21 at 4.5 eV.", "With the ions held, the mean permittivity is 11.93 in the static limit, for a long-wave index of 3.45 and a birefringence of 0.092. At 589 nm the mean refractive index is 4.36 (4.44 along a, 4.21 along b and 4.43 along c), with a birefringence of 0.233. That photon's energy lies above the direct gap, so the index there is the real part of a complex one, and can change fast with the wavelength. The mean index rises by 0.5051 from 656 to 486 nm, for an Abbe number of 6.7, which doesn't count, since the crystal absorbs at or near those wavelengths.", "Sunlight (AM1.5G) offers 28.0 mA/cm² above the band gap of 1.53 eV, of which a film 500 nm thick on a mirror, with no reflection at its front, absorbs 16.9. With only the radiative loss of a perfect absorber with that gap, the film's efficiency would be 19.0%."]}, "run_times": {"this_calculation": ["G₀W₀@r²SCAN quasiparticle energies with their ground state, 4 runs (8 atoms): from 55 s (4 k-points, 490 bands, 100 eV screening cutoff) to 25 min (36 k-points, 490 bands, 100 eV screening cutoff) on 4 vCPUs (Intel Xeon), summing to 33 min.", "G₀W₀@r²SCAN quasiparticle energies with their ground state, 2 runs (8 atoms): 12 min (4 k-points, 1,861 bands, 260 eV screening cutoff) and 28 min (96 k-points, 490 bands, 100 eV screening cutoff) on 16 vCPUs (AMD EPYC).", "r²SCAN+rVV10 single point with band energies (8 atoms, 60 k-points, bands at 28 k-points): 22 s on 4 vCPUs (Intel Xeon).", "r²SCAN+rVV10 single point with independent-particle optics, 2 runs (8 atoms, 100 k-points): 19 s (1 k-point for the optics, 13 empty bands) and 8.6 min (36 empty bands) on 4 vCPUs.", "Together these used 14 vCPU-hours."]}}